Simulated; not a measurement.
{"formula": "NbBO4", "space_group": "I4_1/amd", "property": "phonon spectrum", "method": {"name": "harmonic phonons by finite displacements in r²SCAN", "program": "The DFT code for the forces and phonopy 4.13 for the interpolation, with our own scripts for the force constants and sums", "known_error": "In our tests of r²SCAN on insulators without moments, the highest optical frequency at Γ, without any longitudinal shift, was typically 1.3% from the measured one (91 crystals) and the entropy at 298 K 1.2% (62), with nine in ten within about 6 and 4%, but one soft polar mode was 30% too low."}, "notes": ["The force constants are from frozen waves at 7 distinct wavevectors, on a superlattice that is at least 10 Å across.", "The LO–TO splitting is from Born charges and ε∞ found by perturbation theory with r²SCAN.", "The optical frequencies at Γ are without the shift of the longitudinal modes.", "The sums over the modes are given whether or not the crystal survives to each temperature, and leave out anharmonicity and thermal expansion.", "An instability between the calculated wavevectors could be missed, as could a weak one to a uniform strain.", "The Debye temperature is that of a Debye spectrum with the same mean frequency, and can lie far from the usual one, which rests on the sound waves.", "The dispersion's lines are in the reciprocal axes of the conventional cell, and run from Γ up to the wave that doubles the primitive cell. A point with * is interpolated, which is least sure for the lowest branches, and can make a real mode imaginary. At ζ = 0 the longitudinal modes have their shift for that direction.", "Wavevectors q are in the reciprocal axes of the conventional cell.", "The remaining notes are on the crystal's structure and ground state.", "In a wide-gap oxide of Ti, V, Nb, Ta, Mo or W, the gap in r²SCAN is typically 0 to 15% below the measured edge of absorption, by our tests."], "structure": {"origin_choice": 2, "cell": {"a": 6.238, "c": 5.474}, "sites": [["Nb", "4a", 0, 0.75, 0.125], ["B", "4b", 0, 0.25, 0.375], ["O", "16h", 0, 0.0719, 0.2]], "relaxed_in": "r²SCAN", "starting_structure": "a measured one from the Crystallography Open Database"}, "values": {"has_imaginary_modes": false, "highest_frequency_cm-1": 1145, "optical_frequencies_at_gamma_cm-1": [150, 239, 239, 253, 311, 311, 312, 312, 314, 336, 427, 427, 466, 476, 486, 486, 532, 550, 574, 574, 690, 701, 701, 741, 812, 819, 819, 892, 892, 938, 958, 969, 986], "highest_longitudinal_frequency_at_gamma_cm-1": 1143, "frequencies_at_zone_boundary_cm-1": {"q = (0, 0, 1)": [125, 125, 216, 216, 290, 290, 306, 306, 316, 316, 321, 321, 379, 379, 435, 435, 453, 453, 488, 488, 572, 572, 634, 634, 695, 695, 801, 801, 811, 811, 908, 908, 955, 955, 1042, 1042], "q = (1/2, 0, 1/2)": [147, 191, 218, 228, 234, 240, 247, 298, 316, 320, 322, 329, 374, 427, 427, 451, 455, 477, 487, 509, 605, 612, 636, 654, 656, 668, 801, 823, 850, 869, 874, 894, 939, 958, 958, 1104], "q = (1/2, 1/2, 0)": [174, 174, 210, 210, 261, 261, 273, 273, 305, 305, 314, 314, 415, 415, 427, 427, 464, 464, 497, 497, 617, 617, 662, 662, 682, 682, 773, 773, 867, 867, 943, 943, 947, 947, 997, 997]}, "dispersion_cm-1": {"(ζ, 0, 0)": {"ζ = 0": [0, 0, 0, 150, 239, 239, 253, 311, 312, 312, 314, 336, 411, 427, 427, 466, 476, 486, 522, 532, 550, 574, 595, 690, 701, 701, 741, 812, 819, 892, 892, 938, 958, 969, 986, 1028], "ζ = 1/2": [95, 140, 214, 224, 239, 249, 268, 294, 302, 317, 323, 351, 356, 422, 429, 444, 459, 475, 488, 512, 572, 603, 638, 662, 689, 698, 759, 811, 816, 884, 900, 928, 941, 975, 989, 1038], "ζ = 1": [125, 125, 216, 216, 290, 290, 306, 306, 316, 316, 321, 321, 379, 379, 435, 435, 453, 453, 488, 488, 572, 572, 634, 634, 695, 695, 801, 801, 811, 811, 908, 908, 955, 955, 1042, 1042]}, "(ζ, ζ, 0)": {"ζ = 0": [0, 0, 0, 150, 239, 239, 253, 311, 312, 312, 314, 336, 411, 427, 427, 466, 476, 486, 522, 532, 550, 574, 595, 690, 701, 701, 741, 812, 819, 892, 892, 938, 958, 969, 986, 1028], "ζ = 1/4*": [101, 125, 154, 184, 228, 254, 260, 301, 302, 311, 320, 340, 394, 415, 436, 459, 467, 483, 501, 506, 573, 613, 626, 661, 692, 710, 754, 780, 850, 882, 900, 939, 966, 976, 976, 1015], "ζ = 1/2": [174, 174, 210, 210, 261, 261, 273, 273, 305, 305, 314, 314, 415, 415, 427, 427, 464, 464, 497, 497, 617, 617, 662, 662, 682, 682, 773, 773, 867, 867, 943, 943, 947, 947, 997, 997]}, "(0, 0, ζ)": {"ζ = 0": [0, 0, 0, 150, 239, 239, 253, 311, 311, 312, 312, 314, 336, 427, 427, 476, 486, 486, 532, 550, 574, 574, 586, 690, 701, 701, 744, 812, 819, 819, 892, 892, 958, 969, 986, 1143], "ζ = 1/2": [146, 146, 213, 223, 223, 266, 266, 274, 276, 332, 332, 332, 346, 442, 442, 443, 470, 480, 490, 490, 602, 612, 612, 644, 656, 656, 791, 849, 849, 852, 875, 875, 938, 944, 971, 1136], "ζ = 1": [125, 125, 216, 216, 290, 290, 306, 306, 316, 316, 321, 321, 379, 379, 435, 435, 453, 453, 488, 488, 572, 572, 634, 634, 695, 695, 801, 801, 811, 811, 908, 908, 955, 955, 1042, 1042]}}, "density_of_states": {"bin_width_cm-1": 100, "percent_of_modes": [1, 6, 17, 13, 17, 5, 14, 4, 10, 11, 2, 1]}, "mean_frequency_cm-1": 543, "mean_frequency_by_element_cm-1": {"Nb": 278, "B": 797, "O": 546}, "debye_temperature_of_the_mean_frequency_K": 1042, "widest_gap_cm-1": 31, "branch_groups": [{"branches": 26, "range_cm-1": [0, 710], "kinetic_energy_percent": {"O": 71, "Nb": 23}}, {"branches": 10, "range_cm-1": [741, 1145], "kinetic_energy_percent": {"O": 54, "B": 45}}], "zero_point_energy_meV_per_atom": 101.0, "vibrational_free_energy_meV_per_atom": {"50 K": 101, "100 K": 101, "200 K": 97, "298 K": 88, "600 K": 32, "1000 K": -92}, "vibrational_entropy_J_per_K_mol_atoms": {"50 K": 0.2, "100 K": 1.5, "200 K": 6.1, "298 K": 11.0, "600 K": 23.9, "1000 K": 35.4}, "isochoric_heat_capacity_J_per_K_mol_atoms": {"50 K": 0.6, "100 K": 3.6, "200 K": 10.1, "298 K": 14.8, "600 K": 21.2, "1000 K": 23.5}, "isochoric_specific_heat_at_298_K_J_per_g_K": 0.53, "mean_on_site_force_constant_N_per_m": {"Nb": 527, "B": 436, "O": 335}, "rms_displacement_along_one_axis_at_298_K_Å": {"Nb": 0.045, "B": 0.057, "O": 0.063}, "rms_displacement_along_one_axis_at_0_K_Å": {"Nb": 0.028, "B": 0.048, "O": 0.049}, "rms_displacement_by_axis_at_298_K_Å": {"Nb": {"c": 0.042, "perpendicular to c": 0.046}, "B": {"c": 0.052, "perpendicular to c": 0.06}, "O": {"c": 0.054, "perpendicular to c": 0.067}}}, "ground_state": {"method": "r²SCAN", "program": "dft", "energy_above_hull_meV_per_atom": 0, "magnetic_order": "none"}, "notes_on_the_results": {"notes": ["The zone's boundary is listed only where a wave doubles the cell. The softest mode there has 75% of its kinetic energy on Nb and 20% on O, and moves the atoms mostly perpendicular to c. Nb moves furthest."]}, "run_times": {"this_property": ["r²SCAN single point (12 atoms, 256 k-points): 11 s on 4 vCPUs (AMD EPYC).", "r²SCAN single point, 40 runs: from 6 s (12 atoms, 256 k-points) to 37 s (48 atoms, 64 k-points) on 16 vCPUs (AMD EPYC), summing to 12 min.", "r²SCAN DFPT permittivity and Born charges with their ground state (12 atoms, 5×5×5 k-mesh, further k-points of its own for the field's response): 9 s on 16 vCPUs (AMD EPYC).", "phonopy, phonon spectrum and thermal properties from given force constants (12 atoms): 3 s on 4 vCPUs (AMD EPYC).", "phonopy, phonon density of states from given force constants (12 atoms): 2 s on 4 vCPUs (AMD EPYC).", "phonopy, phonon dispersion from given force constants (12 atoms): 2 s on 4 vCPUs (AMD EPYC).", "Together these used 3.3 vCPU-hours."]}}